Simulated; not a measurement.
{"material": "amorphous SiO₂/largely crystalline HfO₂ with an oxide layer of 50% Nb and 50% Tm, at 10.9×10¹⁴ cations/cm²", "family": "thinner and thicker dipole layers between amorphous silica and largely crystalline hafnia", "design": {"dopant": "Nb", "codopant": "Tm", "share": 50, "cations": 12}, "added_cations_1e14_per_cm2": {"Nb": 5.44, "Tm": 5.44}, "method": "Learned potentials made this structure. NEP89 quenched the two films, and PET-MAD relaxed them, and then, with every mass set to 25 u, melted the middle of the stack at 5000 K, held it at 3200 K for 4.5 ps, cooled it to 1400 K in 9 ps and then to 100 K, and relaxed it. r²SCAN in our DFT code at 500 eV (PAW, Γ point, dipole correction) then relaxed it for up to 12 steps, towards 0.12 eV/Å. Atoms tagged 0 stayed where the potentials put them, and those tagged 2 moved as one body. The undoped stacks' and crystalline oxides' values were calculated beforehand in our DFT code, with the same PAW files. A threshold shift is the vacuum step of a blank, which is the same stack with a layer of HfO₂, less this stack's. The learned potential is poor for open 4f shells, so it melted Lu in place of Tm, and only the DFT relaxation tells the two apart. There Tm is trivalent, with its 4f electrons held in the core, so their levels are left out of the gap. The blank's layer has as many cations as this one. What HSE06 adds to the blank is taken from a blank with eight. No cell was tested for whether bonds still join the silica to the hafnia.", "check_against_measurements": "At this dose the method failed its check. With La, Al and Y, mean shifts from the blank were 0.37 V off, where predicting no shift gives 0.29, though the three came out in the measured order. From the stack with no layer, which wasn't the check's zero, they were 0.20 V off. The measured values were interpolated or scaled from other doses, and the other elements and quantities are unchecked at this one. No measured shift was compared for Nb. No measured shift was compared for Tm.", "limits": "There is no silicon channel, gate metal or fixed charge, and the layer was put at the interface by hand. The potentials have no explicit long-range electrostatics. PET-MAD's energies favour large dipoles more than r²SCAN's do, so it probably exaggerates differences between layers. The slab's free faces can set its gap. The melt's height is fixed by an assumed volume for each oxide, which the added thickness mostly repeats.", "note": "This is one small glass. Its step scatters from glass to glass by 0.6 to 1.2 V, depending on the layer, so only the mean of many is a prediction. A state's shares are as our DFT code divides it among the atoms, and another division would give other shares.", "caution": "Some of these results are doubtful; see the notes after them.", "zero_of_the_shifts": "The blank only adds HfO₂ to HfO₂, which should shift nothing, yet its vacuum step lies 0.41 ± 0.05 V from that of the stack with no layer, for an unknown cause. So the zero of these shifts is unsure by about that much, and those from the blank were mostly more negative than the measured ones. This layer's mean shift is negative from the blank and positive from the stack with no layer, so the calculation doesn't show which way it moves a threshold.", "threshold_shift_of_all_cells_V": {"mean": -0.107, "standard_error": 0.078, "cells": 128, "mean_from_the_stack_with_no_layer": 0.303}, "r2SCAN": {"vacuum_step_hafnia_less_silica_eV": -1.404, "slab_gap_eV": 2.877, "highest_filled_state_shares": {"O": 0.95, "Si": 0.0, "Hf": 0.05, "Tm": 0.0, "Nb": 0.0}, "lowest_empty_state_shares": {"O": 0.33, "Si": 0.0, "Hf": 0.03, "Tm": 0.01, "Nb": 0.63}, "threshold_shift_V": -0.034, "largest_force_left_eV_per_angstrom": 0.094, "dopants": {"Nb": {"effective_coordination_number": 4.89, "oxygen_bond_angstrom": 1.944, "share_of_its_oxygens_on_Si": 0.08, "share_of_its_oxygens_on_Hf": 0.58}, "Tm": {"effective_coordination_number": 5.5, "oxygen_bond_angstrom": 2.22, "share_of_its_oxygens_on_Si": 0.33, "share_of_its_oxygens_on_Hf": 0.38}}, "Si_O_Si_bridges": 44, "oxygens_on_one_Si": 8, "O_O_bonds": 0}, "structure_from_the_learned_potentials": {"cell_angstrom": [10.5, 10.5, 31.0], "elements": "O Si Si O O Si Si O O Si O O O O O O Si Si O O O O O Si O O O O O Si O O Si Si Si O O O O O Si O Si O O Si O Si O O O O O O Si Si Si O Si O Si O O O O O Si Si Si O O O O O Hf O O O O O Hf O Hf O Hf O O O O Hf O O O O O Hf O Hf Hf O Hf O O Hf Hf O O O O Hf O O Hf O O Hf Hf O Hf Hf O Hf Hf O O O Hf O O O O Hf O Hf O O Hf Hf O O O O O O Tm Tm O O Nb Tm Nb O O O O Nb O O Tm O Nb O O O Nb O O Tm O O O O O O O O O Tm O Nb", "tags": "100010010110110111110011000011111010011100101100100110011100101100100111222212212121221211222221122221211212112212211212111111212112211222111111111111111111111111111111111111111111", "positions_angstrom": [[0.533, 3.85, 10.457], [0.858, 0.258, 6.604], [0.683, 7.931, 6.256], [0.767, 7.976, 7.887], [7.838, 1.472, 10.482], [5.648, 7.048, 6.511], [1.409, 3.101, 6.67], [5.679, 6.04, 12.657], [6.904, 7.275, 5.459], [2.675, 1.625, 12.398], [10.234, 9.322, 12.556], [8.52, 2.298, 8.132], [3.336, 0.147, 12.34], [9.377, 0.796, 14.235], [2.857, 6.079, 7.976], [3.628, 2.714, 13.171], [1.974, 6.231, 12.306], [10.387, 1.99, 13.85], [9.756, 7.32, 10.991], [1.51, 8.826, 10.442], [10.346, 3.455, 6.411], [1.143, 9.414, 5.722], [2.069, 4.215, 14.787], [10.423, 8.815, 11.082], [4.306, 6.373, 5.855], [8.108, 4.556, 6.91], [7.948, 8.412, 7.543], [8.141, 2.042, 5.659], [6.484, 9.587, 9.561], [7.295, 2.41, 9.216], [9.829, 3.144, 12.811], [2.085, 6.352, 10.676], [5.523, 6.995, 11.342], [8.178, 8.204, 5.923], [6.476, 0.522, 10.36], [1.36, 10.481, 8.127], [1.685, 6.778, 5.729], [2.308, 2.02, 10.854], [5.828, 1.612, 9.295], [2.044, 7.516, 13.247], [8.206, 0.493, 6.212], [6.148, 6.028, 7.659], [10.17, 4.311, 11.731], [6.993, 0.261, 7.307], [3.157, 5.189, 12.68], [4.743, 9.836, 12.524], [1.627, 2.932, 8.256], [8.802, 3.104, 6.735], [9.916, 9.538, 9.683], [5.395, 8.51, 7.24], [6.852, 3.969, 9.161], [1.317, 1.498, 13.291], [4.638, 6.398, 10.105], [9.749, 0.4, 6.727], [2.838, 5.842, 6.382], [1.914, 3.214, 9.825], [8.501, 6.427, 10.578], [7.079, 7.129, 10.89], [6.639, 9.308, 7.976], [1.596, 1.596, 6.036], [3.461, 4.183, 13.91], [2.412, 4.269, 6.097], [4.822, 8.4, 11.761], [5.881, 0.274, 11.83], [9.667, 7.594, 5.733], [8.064, 9.692, 5.218], [3.199, 5.822, 9.593], [0.899, 9.18, 8.978], [7.376, 5.182, 8.228], [8.475, 6.057, 9.007], [10.42, 2.807, 15.282], [3.176, 4.218, 9.798], [4.577, 6.515, 23.971], [4.247, 8.264, 25.782], [3.098, 10.014, 25.356], [7.056, 4.765, 25.736], [3.525, 2.235, 16.1], [9.5, 8.267, 25.779], [7.098, 10.018, 23.776], [0.558, 1.25, 22.081], [0.435, 1.265, 24.25], [0.534, 2.924, 20.082], [5.691, 4.764, 24.258], [1.288, 9.74, 15.71], [3.101, 3.014, 25.354], [1.804, 4.77, 25.732], [0.926, 0.066, 19.765], [7.104, 6.509, 23.774], [5.933, 4.603, 22.178], [7.02, 10.144, 21.644], [4.574, 3.015, 23.963], [4.573, 10.017, 23.971], [9.826, 6.518, 23.966], [1.802, 1.265, 25.722], [9.499, 4.77, 25.782], [1.722, 10.032, 21.557], [0.701, 8.29, 22.103], [8.354, 6.515, 25.359], [5.69, 1.267, 24.261], [9.497, 1.26, 25.778], [8.353, 3.016, 25.364], [3.541, 3.408, 20.573], [1.849, 3.019, 23.77], [1.881, 2.848, 21.624], [1.702, 3.371, 16.554], [7.105, 3.015, 23.778], [4.499, 7.146, 18.406], [9.825, 3.019, 23.974], [8.402, 1.283, 21.746], [9.698, 1.143, 20.137], [9.819, 10.015, 23.961], [7.058, 8.264, 25.728], [9.902, 4.61, 20.129], [1.849, 10.012, 23.769], [1.854, 6.514, 23.769], [7.474, 3.117, 21.804], [4.991, 4.888, 20.512], [4.244, 1.269, 25.782], [4.82, 8.148, 20.356], [3.101, 6.514, 25.357], [3.086, 4.624, 17.425], [4.625, 1.477, 20.249], [1.751, 6.671, 21.495], [3.698, 6.303, 21.067], [1.042, 4.763, 21.963], [8.506, 9.766, 20.224], [0.44, 4.769, 24.255], [0.288, 4.73, 16.979], [1.806, 8.267, 25.726], [8.216, 5.042, 18.86], [3.582, 9.847, 16.723], [8.353, 10.014, 25.358], [7.055, 1.269, 25.737], [8.722, 9.269, 18.2], [5.839, 8.482, 22.07], [4.246, 4.76, 25.777], [0.439, 8.268, 24.251], [5.687, 8.266, 24.258], [0.669, 6.216, 19.81], [3.084, 1.073, 21.522], [8.826, 4.554, 21.713], [5.836, 1.262, 22.079], [8.881, 7.23, 18.191], [3.37, 0.79, 18.661], [0.467, 6.808, 17.466], [10.044, 5.057, 14.824], [6.192, 0.595, 16.098], [6.105, 3.031, 20.31], [4.549, 1.041, 16.963], [2.953, 8.536, 14.87], [7.028, 6.594, 18.331], [5.534, 10.09, 20.115], [4.83, 9.593, 14.114], [6.293, 6.654, 20.134], [6.43, 6.165, 16.588], [7.081, 3.387, 18.476], [8.762, 5.001, 11.354], [4.701, 7.318, 15.375], [9.984, 9.051, 14.611], [0.322, 8.988, 17.933], [6.397, 6.006, 14.424], [0.525, 5.403, 12.658], [10.245, 7.05, 15.438], [8.536, 2.844, 19.712], [4.073, 6.143, 16.896], [4.676, 4.741, 14.872], [1.128, 1.487, 17.304], [8.436, 1.27, 16.111], [7.919, 5.004, 14.456], [6.768, 8.539, 18.005], [9.047, 0.806, 18.161], [8.447, 9.567, 16.151], [2.482, 7.1, 16.572], [5.602, 1.941, 18.317], [5.722, 4.779, 18.513], [7.591, 3.101, 16.781], [2.908, 8.624, 20.739], [6.268, 8.919, 15.732], [7.224, 7.664, 14.33], [1.713, 10.312, 17.598]]}, "structure_after_r2SCAN": {"cell_angstrom": [10.5, 10.5, 31.0], "elements": "O Si Si O O Si Si O O Si O O O O O O Si Si O O O O O Si O O O O O Si O O Si Si Si O O O O O Si O Si O O Si O Si O O O O O O Si Si Si O Si O Si O O O O O Si Si Si O O O O O Hf O O O O O Hf O Hf O Hf O O O O Hf O O O O O Hf O Hf Hf O Hf O O Hf Hf O O O O Hf O O Hf O O Hf Hf O Hf Hf O Hf Hf O O O Hf O O O O Hf O Hf O O Hf Hf O O O O O O Tm Tm O O Nb Tm Nb O O O O Nb O O Tm O Nb O O O Nb O O Tm O O O O O O O O O Tm O Nb", "tags": "100010010110110111110011000011111010011100101100100110011100101100100111222212212121221211222221122221211212112212211212111111212112211222111111111111111111111111111111111111111111", "positions_angstrom": [[0.569, 3.724, 10.46], [0.858, 0.258, 6.604], [0.683, 7.931, 6.256], [0.767, 7.976, 7.887], [7.898, 1.471, 10.479], [5.648, 7.048, 6.511], [1.409, 3.101, 6.67], [5.666, 5.8, 12.467], [6.904, 7.275, 5.459], [2.717, 1.504, 12.267], [10.152, 9.262, 12.463], [8.52, 2.298, 8.132], [3.436, 0.056, 12.238], [9.409, 0.575, 14.058], [2.857, 6.079, 7.976], [3.611, 2.658, 13.008], [1.878, 6.167, 12.27], [10.417, 1.77, 13.719], [9.799, 7.211, 10.967], [1.504, 8.798, 10.433], [10.346, 3.455, 6.411], [1.143, 9.414, 5.722], [2.016, 4.02, 14.696], [10.406, 8.732, 11.026], [4.306, 6.373, 5.855], [8.108, 4.556, 6.91], [7.948, 8.412, 7.543], [8.141, 2.042, 5.659], [6.521, 9.574, 9.564], [7.31, 2.413, 9.231], [9.838, 3.007, 12.772], [2.054, 6.299, 10.65], [5.549, 6.891, 11.264], [8.178, 8.204, 5.923], [6.554, 0.5, 10.376], [1.36, 10.481, 8.127], [1.685, 6.778, 5.729], [2.383, 1.888, 10.723], [5.858, 1.598, 9.349], [1.822, 7.484, 13.172], [8.206, 0.493, 6.212], [6.148, 6.028, 7.659], [10.158, 4.178, 11.687], [6.993, 0.261, 7.307], [3.104, 5.208, 12.714], [4.83, 9.746, 12.477], [1.627, 2.932, 8.256], [8.802, 3.104, 6.735], [9.894, 9.473, 9.647], [5.395, 8.51, 7.24], [6.852, 3.969, 9.161], [1.346, 1.334, 13.12], [4.625, 6.385, 10.029], [9.749, 0.4, 6.727], [2.838, 5.842, 6.382], [1.958, 3.149, 9.805], [8.534, 6.34, 10.545], [7.112, 7.048, 10.846], [6.639, 9.308, 7.976], [1.596, 1.596, 6.036], [3.404, 4.068, 13.823], [2.412, 4.269, 6.097], [4.886, 8.292, 11.75], [6.001, 0.189, 11.855], [9.667, 7.594, 5.733], [8.064, 9.692, 5.218], [3.184, 5.789, 9.574], [0.899, 9.18, 8.978], [7.376, 5.182, 8.228], [8.518, 6.028, 8.968], [10.473, 2.527, 15.182], [3.191, 4.188, 9.813], [4.617, 6.291, 23.649], [4.287, 8.041, 25.46], [3.138, 9.791, 25.034], [7.095, 4.541, 25.414], [3.506, 1.939, 15.863], [9.54, 8.044, 25.457], [7.138, 9.795, 23.454], [0.591, 1.016, 21.762], [0.474, 1.042, 23.928], [0.583, 2.687, 19.755], [5.731, 4.541, 23.935], [1.318, 9.502, 15.57], [3.141, 2.791, 25.032], [1.843, 4.547, 25.41], [0.987, -0.164, 19.483], [7.144, 6.285, 23.452], [5.968, 4.387, 21.867], [7.063, 9.93, 21.34], [4.614, 2.791, 23.641], [4.613, 9.794, 23.649], [9.865, 6.295, 23.644], [1.842, 1.042, 25.4], [9.539, 4.547, 25.46], [1.795, 9.798, 21.259], [0.769, 8.061, 21.79], [8.394, 6.292, 25.037], [5.729, 1.044, 23.939], [9.537, 1.037, 25.456], [8.392, 2.792, 25.042], [3.575, 3.189, 20.285], [1.889, 2.795, 23.448], [1.911, 2.629, 21.311], [1.716, 3.104, 16.455], [7.144, 2.792, 23.456], [4.599, 6.922, 18.115], [9.865, 2.796, 23.652], [8.429, 1.091, 21.448], [9.742, 0.925, 19.866], [9.858, 9.792, 23.639], [7.098, 8.041, 25.406], [9.946, 4.366, 19.688], [1.889, 9.789, 23.447], [1.893, 6.291, 23.447], [7.536, 2.931, 21.483], [5.014, 4.679, 20.21], [4.283, 1.046, 25.46], [4.884, 7.956, 20.013], [3.141, 6.29, 25.035], [3.107, 4.385, 17.258], [4.667, 1.28, 19.995], [1.793, 6.422, 21.199], [3.728, 6.099, 20.756], [1.108, 4.529, 21.678], [8.59, 9.525, 19.997], [0.48, 4.546, 23.933], [0.269, 4.41, 16.988], [1.846, 8.044, 25.404], [8.198, 4.768, 18.546], [3.639, 9.552, 16.59], [8.392, 9.791, 25.036], [7.095, 1.046, 25.415], [8.825, 8.972, 18.012], [5.874, 8.268, 21.749], [4.285, 4.537, 25.455], [0.478, 8.045, 23.929], [5.727, 8.043, 23.936], [0.736, 5.962, 19.517], [3.126, 0.861, 21.247], [8.906, 4.334, 21.305], [5.874, 1.053, 21.78], [8.951, 6.938, 18.01], [3.417, 0.562, 18.434], [0.602, 6.548, 17.29], [10.022, 4.729, 14.748], [6.264, 0.305, 15.965], [6.15, 2.841, 20.009], [4.57, 0.768, 16.719], [3.021, 8.345, 14.733], [7.07, 6.36, 18.108], [5.607, 9.901, 19.812], [4.873, 9.48, 14.061], [6.328, 6.395, 19.888], [6.51, 6.007, 16.33], [7.075, 3.141, 18.158], [8.77, 4.884, 11.276], [4.755, 7.084, 15.121], [10.068, 8.718, 14.463], [0.399, 8.68, 17.773], [6.433, 5.804, 14.212], [0.485, 5.27, 12.621], [10.264, 6.722, 15.319], [8.558, 2.572, 19.356], [4.156, 5.838, 16.638], [4.646, 4.546, 14.796], [1.151, 1.237, 17.167], [8.447, 0.954, 15.908], [7.917, 4.759, 14.255], [6.839, 8.309, 17.863], [9.13, 0.503, 17.911], [8.508, 9.242, 15.96], [2.567, 6.816, 16.321], [5.581, 1.751, 18.044], [5.72, 4.566, 18.178], [7.602, 2.834, 16.475], [2.98, 8.442, 20.38], [6.335, 8.631, 15.603], [7.255, 7.445, 14.081], [1.756, 10.073, 17.451]]}, "notes_on_the_results": {"known_limit": "Where our DFT code holds a lanthanide's 4f shell in the core, it uses pslibrary's PAW files with an added f projector. That projector was set by agreement with VASP, so a repeat in VASP isn't wholly independent. "}, "run_times": ["melt and quench of 2 cells with the learned potential PET-MAD, 64 runs (180 atoms): 2,581 to 5,042 s each on 4 vCPUs (AMD EPYC, Intel Xeon).", "r²SCAN relaxation in our DFT code, 128 runs (180 atoms): 157 to 736 s each on 16 vCPUs (AMD EPYC, Intel Xeon).", "HSE06 single point in our DFT code, 4 runs (180 atoms): 952 to 1,019 s each on 16 vCPUs (AMD EPYC)."]}